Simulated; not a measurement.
{"formula": "Mg5AgZn4", "space_group": "P4/mmm", "property": "orbital make-up of the electronic states", "method": {"name": "r²SCAN, with Löwdin's projections of the states", "program": "our DFT code", "known_error": "In our tests on 61 crystals, our DFT code and VASP agreed within 0.05 eV on a centre and 1 point on a share nine times in ten, but another choice of orbitals often changes a share by 10 to 60% of itself, and typically moves a centre by 0.1 eV, or by 0.3 for an early metal's d and 0.7 for a metal's p."}, "notes": ["Our DFT code projects the states on free atoms' orbitals, made orthogonal by Löwdin's method, and our own script averages over energy, so counts and shares are approximate.", "A shell's centre is the mean energy of the middle 80% of its filled states, over all its element's atoms, and its marks are the means around their 10% and 90% points. Its count includes its share of the bonds, so a formally empty shell has one too.", "In our tests against measurement (in arXiv:1505.05245 and arXiv:2007.11150), r²SCAN put the d states of Zn and Cd 1.6 to 3.2 eV too high.", "Energies are from the Fermi level, and states are counted down to −12 eV, or −17 for Zn 3d. A shell may have gaps between its marks, so its centre is a mean and needn't be a level. Weight in a distant band can pull a mark far out, and the centre too.", "Densities of states are of both spins, and are converged to about 5%, except beside narrow peaks and in dips. Those at the Fermi level are averaged over about 0.1 eV, so beside a steep edge they take in its tail."], "caution": "Some of these results are doubtful; see the notes after them.", "structure": {"cell": {"a": 3.302, "c": 16.051}, "sites": [["Mg", "1a", 0, 0, 0], ["Mg", "2g", 0, 0, 0.1981], ["Mg", "2g", 0, 0, 0.3979], ["Ag", "1d", 0.5, 0.5, 0.5], ["Zn", "2h", 0.5, 0.5, 0.0988], ["Zn", "2h", 0.5, 0.5, 0.2974]], "relaxed_in": "r²SCAN", "starting_structure": "a calculated one from the Alexandria database"}, "values": {"filled_shells": {"Ag 4d": {"electrons_per_atom": 9.9, "centre_eV": -5.58, "lower_mark_eV": -6.2, "upper_mark_eV": -4.9}, "Zn 3d": {"electrons_per_atom": 10.0, "centre_eV": -7.71, "lower_mark_eV": -7.9, "upper_mark_eV": -7.5}}, "states_at_the_fermi_level_per_eV_per_atom": 0.28, "mean_states_per_eV_per_atom_in_ranges_from_the_fermi_level": {"−1.5 to 0 eV": 0.29, "−0.3 to 0 eV": 0.28, "0 to 0.3 eV": 0.27, "0 to 1.5 eV": 0.3}, "shares_at_the_fermi_level_percent": {"Ag 4d": 1, "Zn 3d": 1, "the rest": 99}, "states_at_the_fermi_level_per_eV_per_atom_of_its_element": {"Ag 4d": 0.025, "Zn 3d": 0.004}}, "ground_state": {"method": "r²SCAN", "program": "our DFT code", "energy_above_hull_meV_per_atom": 52, "magnetic_order": "none"}, "notes_on_the_results": {"notes": ["Within 1.5 eV of the Fermi level the density of states, per eV and atom and averaged over about 0.1 eV, is highest (0.33) at +1.15 eV. Within 1.5 eV of the Fermi level it is lowest (0.27) at +0.05 eV.", "The rest of the states lies in shells that aren't named, such as most elements' outer s, or in no orbital, as between the atoms. At the Fermi level it is so large that the named shells are a poor description. Most metals' empty p shells aren't projected on, so their neighbours' counts and shares take in part of that weight."]}, "run_times": {"this_property": ["Our DFT code, r²SCAN single point with density of states (10 atoms, 363 k-points, 1,600-point k-mesh for the density of states): 14 s on 16 vCPUs (AMD EPYC)."]}}